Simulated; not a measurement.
{"formula": "NiPt3", "space_group": "Cmmm", "property": "magnetocrystalline anisotropy and orbital moments", "method": {"name": "r²SCAN with spin–orbit coupling, in the projected form, by second variation, summed by tetrahedra", "program": "dft", "known_error": "On 20 ferromagnetic metals in our tests, given their measured structures and orders, it had the measured easy direction for 16 and the anisotropy constant within a factor of two for 10, but another order can reverse its sign. r²SCAN has no unique form for spins that can tilt. On 60 random magnets with small cells, in the DFT code but with smearing, older PAW data and coarser k-meshes, the spin–orbit part in its multicollinear form, which we trust less, differed from the projected form's by a median of 21%, and had the other sign for 6. In the projected form, second variation came within 10% of self-consistent runs for 56 of the 58 of those that had both."}, "notes": ["The anisotropy field is 2K/M, the magnetic hardness is √(K/μ₀M²), and the bound on the energy product is for a coercivity as large as that field.", "With so heavy an element, second variation can be a third off a self-consistent result.", "The anisotropy is for 0 K, and includes the dipolar energy. We haven't tested the orbital moments against measurements.", "An element's sites are numbered as they come in the structure.", "The remaining notes are on the crystal's structure and ground state.", "r²SCAN can give a metal moments that are too large, or that the real one lacks, and can choose the wrong order."], "structure": {"cell": {"a": 5.435, "b": 7.715, "c": 2.751}, "sites": [["Ni", "2a", 0, 0, 0], ["Pt", "2b", 0.5, 0, 0], ["Pt", "4f", 0.25, 0.25, 0.5]], "relaxed_in": "r²SCAN", "starting_structure": "a calculated one from the Alexandria database"}, "values": {"anisotropy_constant_MJ_per_m3": 1.23, "anisotropy_energy_meV_per_magnetic_atom": 0.44, "easy_axis": "a", "hard_axis": "b", "direction_is_clear_of_the_k_point_error": true, "anisotropy_field_T": 9.2, "magnetic_hardness_parameter": 3.69, "bound_on_the_energy_product_kJ_per_m3": 23, "spin_magnetisation_T": 0.34, "orbital_moments_μB": {"spins along a": {"Ni": 0.032, "Pt1": 0.02, "Pt2": 0.056}, "spins along c": {"Ni": 0.006, "Pt1": 0.037, "Pt2": 0.064}}}, "ground_state": {"method": "r²SCAN", "program": "dft", "energy_above_hull_meV_per_atom": 10, "magnetic_order": "ferromagnetic"}, "notes_on_the_results": {"notes": ["Spin–orbit coupling is added to the collinear state by second variation. In r²SCAN the spin moments within atomic spheres are Ni 1.15, Pt1 0.20, Pt2 0.21 μB.", "The easiest direction is a. Spins along c cost 0.44 meV per magnetic atom more, and along b, the hardest, 1.17. The barrier between the first two is K = 1.23 MJ/m³, to within about 0.27 from the k-points and how they are summed.", "In meV per magnetic atom, the energy along c less that along a is made of +0.395 from spin–orbit coupling in second variation with smearing, +0.054 from removing the smearing and −0.005 from the dipolar fields between the atoms (without a sample's shape). Half the change in each element's spin–orbit energy is Ni +0.139, Pt +0.438. That splits what two elements cause together equally between them, and would add up to the first part if second order were exact. Here the shares add up to +0.578, which is far from it, so they are at best a rough guide to which element causes the anisotropy.", "Orbital moments are means over a site's atoms, projected on orthogonalised (Löwdin) atomic orbitals, in second variation, and positive where parallel to the atom's spin.", "The dipolar part is summed over the spin density of the run without spin–orbit coupling. It leaves out each atom's field on itself, taking an atom to be all the points that lie nearest to it. With touching spheres as the atoms, it would be +0.00 meV per magnetic atom, in place of −0.01.", "In its projected form, r²SCAN sees the spin density only along the direction that is being tested, so a tilt of the spins away from that direction has no exchange field.", "The finest k-mesh has 18,522 points. The directions' energies are summed on it by tetrahedra, which have no smearing but converge more slowly with the k-mesh. The density, the spin and orbital moments and the elements' shares have a Gaussian smearing of 0.1 eV. The PAW data and the cutoff, of 627 eV, are the defaults of the DFT code.", "The remaining notes are on the crystal's structure and ground state.", "Another structure of this formula, one built by analogy with a form of CoPt₃, in space group R-3m, lies 7 meV per atom below the crystal."]}, "run_times": {"this_property": ["r²SCAN single point (4 atoms, 686 k-points, spin-polarised): 23 s on 4 vCPUs (Intel Xeon).", "NumPy and SciPy, dipolar sum over the spin density: 2 s on 4 vCPUs (Intel Xeon).", "r²SCAN single point with force-theorem magnetic anisotropy, continued from the converged state, 2 runs (4 atoms, 686 k-points, spin-polarised): 2.7 min (5,488-point k-mesh for the non-self-consistent bands) and 6.0 min (18,522-point k-mesh for the non-self-consistent bands) on 4 vCPUs (Intel Xeon).", "Together these used 37 vCPU-minutes."]}}